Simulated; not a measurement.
{"formula": "Li2HfO3", "space_group": "C2/c", "property": "Seebeck coefficient against doping and temperature", "of": {"carriers": "electrons"}, "method": {"name": "Boltzmann equation at a constant relaxation time, on HSE06's bands with spin–orbit coupling, as our own script fitted them to its levels and r²SCAN's", "program": "The DFT code and BoltzTraP2 26.3.1", "known_error": "In our only tests with gaps over 1 eV in r²SCAN, on three oxides and TiCoSb, whose gaps reach 2.2 eV, it fell short of all 14 measured coefficients, typically by a third."}, "notes": ["BoltzTraP2 interpolated the bands from 332 k-points that symmetry leaves distinct, and misses further points near the edges by about 2 meV.", "Each mass is that of one parabolic band with as many electrons and the same conductivity or Seebeck coefficient.", "The values without an axis are for grains of all orientations side by side. In so low a symmetry the axes are the conductivity's principal ones, which are found anew at each doping and temperature.", "While one sign of carrier conducts, the coefficient depends on how the relaxation time changes with energy, and not on its length. The second set of values has scattering in proportion to the density of states, which in doped crystals missed measurements by more, nearly always falling short, and sometimes had the wrong sign.", "Doping only moves the Fermi level in the static crystal's bands, which is crude at 10²¹ per cm³. Phonon drag and polarons are left out, and whether the crystal can be so doped or so heated isn't calculated.", "The remaining notes are on the crystal's structure and ground state.", "The gap in r²SCAN is typically 20 to 30% too narrow, by our tests."], "structure": {"cell": {"a": 5.363, "b": 8.967, "c": 5.359, "beta": 112.29}, "sites": [["Li", "4e", 0, 0.2407, 0.25], ["Li", "4e", 0, 0.9249, 0.25], ["Hf", "4e", 0, 0.5913, 0.25], ["O", "4c", 0.25, 0.25, 0], ["O", "8f", 0.2298, 0.4243, 0.5135]], "relaxed_in": "r²SCAN", "starting_structure": "a calculated one from the Materials Cloud three-dimensional crystals database, as copied in the data set Massive Atomic Diversity"}, "values": {"net_doping_per_cm3": [1e+18, 1e+19, 1e+20, 1e+21], "seebeck_coefficient_microvolt_per_K": {"300 K": [-467, -272, -112, -53], "600 K": [-585, -389, -212, -94], "900 K": [-665, -468, -280, -127]}, "seebeck_coefficient_with_scattering_by_density_of_states_microvolt_per_K": {"300 K": [-412, -221, -62, -21], "600 K": [-501, -304, -121, -32], "900 K": [-562, -365, -176, -52]}, "seebeck_coefficient_by_axis_microvolt_per_K": {"best conducting": {"300 K": [-467, -272, -111, -51], "600 K": [-581, -385, -207, -94], "900 K": [-662, -464, -276, -129]}, "second": {"300 K": [-466, -272, -110, -52], "600 K": [-581, -385, -207, -89], "900 K": [-658, -461, -273, -120]}, "third": {"300 K": [-469, -276, -122, -61], "600 K": [-613, -417, -243, -104], "900 K": [-695, -498, -308, -136]}}, "conductivity_over_relaxation_time_1e18_per_ohm_m_s": {"300 K": [0.041, 0.41, 3.9, 33], "600 K": [0.038, 0.38, 3.7, 31], "900 K": [0.035, 0.35, 3.4, 29]}, "conductivity_over_relaxation_time_by_axis_1e18_per_ohm_m_s": {"best conducting": {"300 K": [0.06, 0.6, 5.8, 44], "600 K": [0.055, 0.55, 5.3, 43], "900 K": [0.049, 0.49, 4.8, 40]}, "second": {"300 K": [0.049, 0.48, 4.6, 37], "600 K": [0.045, 0.45, 4.3, 35], "900 K": [0.04, 0.4, 3.9, 32]}, "third": {"300 K": [0.014, 0.14, 1.4, 18], "600 K": [0.014, 0.14, 1.5, 17], "900 K": [0.015, 0.15, 1.5, 16]}}, "fermi_level_above_the_conduction_band_bottom_eV": {"300 K": [-0.08, -0.01, 0.09, 0.29], "600 K": [-0.21, -0.09, 0.05, 0.27], "900 K": [-0.38, -0.2, -0.01, 0.25]}, "conductivity_mass_in_electron_masses": {"300 K": [0.69, 0.69, 0.72, 0.85], "600 K": [0.74, 0.74, 0.76, 0.9], "900 K": [0.81, 0.81, 0.83, 0.96]}, "seebeck_mass_in_electron_masses": {"300 K": [0.81, 0.82, 0.89, 1.8], "600 K": [1.0, 1.0, 1.1, 1.7], "900 K": [1.3, 1.3, 1.3, 1.6]}, "highest_power_factor_over_relaxation_time_1e10_W_per_m_K2_s": {"300 K": 9.7, "600 K": 28, "900 K": 47}, "doping_at_that_power_factor_per_cm3": {"300 K": 7e+20, "600 K": 8e+20, "900 K": 9e+20}, "seebeck_coefficient_at_that_power_factor_microvolt_per_K": {"300 K": -63, "600 K": -107, "900 K": -136}, "with_a_coefficient_of_at_least_100_microvolt_per_K": {"highest_power_factor_over_relaxation_time_1e10_W_per_m_K2_s": {"300 K": 5.1}, "doping_at_that_power_factor_per_cm3": {"300 K": 1e+20}, "seebeck_coefficient_at_that_power_factor_microvolt_per_K": {"300 K": -100}}, "gap_of_these_bands_eV": 5.99}, "ground_state": {"method": "r²SCAN", "program": "dft", "energy_above_hull_meV_per_atom": 0, "magnetic_order": "none"}, "notes_on_the_results": {"notes": ["The bands are r²SCAN's, corrected by a fit to HSE06's own levels at 49 k-points. Near the edges the fit misses a point that is left out of it by about 3 meV, on average.", "The bands have a gap of 5.99 eV, against a gap of 4.91 eV in r²SCAN with spin–orbit coupling.", "Within 0.3 eV of their bottom, the conduction bands have minima at the zone-boundary point k = (0, 1, 0) (one valley) and at the zone-boundary point k = (0.5, 0.5, −0.5) (2 valleys, 0.17 eV higher). Here k is in the reciprocal axes of the conventional cell. Valleys with a barrier of under 15 meV between them count as one.", "The highest power factor is sought among the dopings of 10¹⁷ to 10²¹ per cm³ that give the coefficient the carriers' own sign, and leave the Fermi level within 0.5 eV of the gap. At 300 K its coefficient is under 100 μV/K in size, so the carriers' own conduction of heat would leave a poor thermoelectric."]}, "run_times": {"this_property": ["r²SCAN+SOC single point with band energies, 6 runs (12 atoms, 84 k-points): from 7 s (bands at 5 k-points) to 19 s (bands at 126 k-points) on 16 vCPUs (Intel Xeon), summing to 81 s.", "Gaussian-process model of a hybrid's correction to the bands, 3 runs: 1 to 2 s each on 4 vCPUs (AMD EPYC), summing to 5 s.", "HSE06+SOC single point with band energies, 2 runs (12 atoms, 36 k-points, light settings): 52 s (bands at 15 k-points) and 74 s (bands at 19 k-points) on 16 vCPUs (Intel Xeon).", "BoltzTraP2, band interpolation and Boltzmann transport (12 atoms, 10 bands, 332 irreducible k-points): 11 s on 4 vCPUs (AMD EPYC).", "BoltzTraP2, band interpolation and search for valleys (12 atoms, 10 bands, 332 irreducible k-points): 6 s on 4 vCPUs (AMD EPYC).", "Together these used 57 vCPU-minutes."]}}